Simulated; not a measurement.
{"formula": "Mg2SnO4", "space_group": "P4_122", "property": "phonon spectrum", "method": {"name": "harmonic phonons by finite displacements in r²SCAN", "program": "The DFT code for the forces and phonopy 4.13 for the interpolation, with our own scripts for the force constants and sums", "known_error": "In our tests of r²SCAN on insulators without moments, the highest optical frequency at Γ, without any longitudinal shift, was typically 1.3% from the measured one (91 crystals) and the entropy at 298 K 1.2% (62), with nine in ten within about 6 and 4%, but one soft polar mode was 30% too low."}, "notes": ["The force constants are from frozen waves at 6 distinct wavevectors, on a superlattice that is at least 12 Å across.", "The LO–TO splitting is from Born charges and ε∞ found by perturbation theory with r²SCAN.", "The optical frequencies at Γ are without the shift of the longitudinal modes.", "The sums over the modes are given whether or not the crystal survives to each temperature, and leave out anharmonicity and thermal expansion.", "An instability between the calculated wavevectors could be missed, as could a weak one to a uniform strain.", "The Debye temperature is that of a Debye spectrum with the same mean frequency, and can lie far from the usual one, which rests on the sound waves.", "The dispersion's lines are in the reciprocal axes of the conventional cell, and run from Γ up to the wave that doubles the primitive cell. A point with * is interpolated, which is least sure for the lowest branches, and can make a real mode imaginary. At ζ = 0 the longitudinal modes have their shift for that direction.", "The values leave out spin–orbit coupling.", "The remaining notes are on the crystal's structure and ground state.", "The gap in r²SCAN is typically 20 to 30% too narrow, by our tests."], "structure": {"cell": {"a": 6.113, "c": 8.635}, "sites": [["Mg", "4a", 0, 0.2326, 0], ["Mg", "4c", 0.251, 0.251, 0.375], ["Sn", "4b", 0.5, 0.2343, 0], ["O", "8d", 0.0132, 0.2532, 0.7578], ["O", "8d", 0.2552, 0.4782, 0.9905]], "relaxed_in": "r²SCAN", "starting_structure": "a calculated one from the Alexandria database"}, "values": {"has_imaginary_modes": false, "highest_frequency_cm-1": 718, "optical_frequencies_at_gamma_cm-1": [115, 118, 119, 130, 130, 147, 195, 195, 199, 221, 224, 235, 235, 243, 248, 254, 254, 266, 266, 269, 272, 273, 287, 287, 298, 312, 312, 330, 333, 336, 338, 345, 345, 366, 376, 378, 378, 379, 388, 388, 395, 402, 413, 418, 418, 432, 436, 436, 445, 453, 453, 460, 461, 477, 489, 494, 494, 501, 501, 504, 506, 514, 528, 534, 541, 546, 546, 562, 562, 569, 586, 586, 588, 592, 630, 630, 631, 635, 667, 667, 668], "highest_longitudinal_frequency_at_gamma_cm-1": 718, "frequencies_at_zone_boundary_cm-1": {"Z": [79, 79, 82, 82, 116, 116, 128, 128, 156, 156, 185, 185, 227, 227, 231, 231, 243, 243, 245, 245, 263, 263, 264, 264, 290, 290, 315, 315, 315, 315, 331, 331, 351, 351, 360, 360, 362, 362, 374, 374, 384, 384, 392, 392, 401, 401, 423, 423, 443, 443, 448, 448, 452, 452, 461, 461, 488, 488, 495, 495, 498, 498, 515, 515, 528, 528, 538, 538, 545, 545, 570, 570, 574, 574, 595, 595, 629, 629, 646, 646, 661, 661, 680, 680], "X": [84, 95, 102, 115, 128, 130, 154, 154, 155, 156, 184, 189, 216, 227, 229, 232, 248, 249, 249, 254, 277, 277, 280, 290, 296, 297, 311, 312, 314, 319, 329, 329, 331, 337, 341, 350, 364, 368, 371, 376, 383, 388, 390, 394, 404, 410, 414, 421, 426, 444, 444, 445, 445, 451, 461, 470, 480, 486, 496, 497, 502, 507, 510, 515, 524, 525, 537, 545, 547, 549, 552, 566, 572, 583, 606, 611, 614, 616, 643, 648, 660, 664, 674, 710], "R": [94, 94, 96, 96, 119, 119, 135, 135, 161, 161, 202, 202, 224, 224, 232, 232, 243, 243, 254, 254, 281, 281, 292, 292, 301, 301, 306, 306, 311, 311, 321, 321, 342, 342, 347, 347, 364, 364, 373, 373, 383, 383, 396, 396, 405, 405, 428, 428, 433, 433, 438, 438, 446, 446, 454, 454, 490, 490, 499, 499, 502, 502, 519, 519, 522, 522, 528, 528, 546, 546, 564, 564, 575, 575, 608, 608, 625, 625, 636, 636, 668, 668, 694, 694], "M": [109, 118, 118, 119, 136, 136, 136, 162, 189, 192, 204, 204, 221, 231, 241, 241, 244, 244, 261, 264, 270, 270, 278, 282, 297, 297, 302, 303, 304, 307, 321, 321, 335, 351, 354, 357, 357, 369, 374, 374, 378, 378, 386, 394, 394, 397, 411, 412, 420, 420, 430, 435, 453, 470, 470, 471, 489, 495, 495, 501, 510, 515, 528, 528, 528, 535, 546, 546, 550, 561, 561, 568, 582, 582, 593, 610, 623, 630, 630, 630, 654, 670, 670, 694], "A": [121, 121, 126, 126, 143, 143, 156, 156, 173, 173, 188, 188, 225, 225, 238, 238, 248, 248, 267, 267, 275, 275, 281, 281, 281, 281, 303, 303, 335, 335, 339, 339, 343, 343, 350, 350, 360, 360, 369, 369, 373, 373, 389, 389, 395, 395, 410, 410, 423, 423, 433, 433, 450, 450, 479, 479, 489, 489, 504, 504, 504, 504, 522, 522, 533, 533, 539, 539, 553, 553, 567, 567, 580, 580, 609, 609, 626, 626, 638, 638, 658, 658, 686, 686]}, "dispersion_cm-1": {"(ζ, 0, 0)": {"ζ = 0": [0, 0, 0, 115, 118, 119, 130, 130, 147, 195, 195, 199, 221, 224, 235, 235, 243, 248, 254, 256, 266, 266, 269, 272, 273, 287, 287, 298, 312, 312, 330, 333, 336, 338, 345, 360, 366, 376, 378, 378, 379, 388, 395, 402, 402, 413, 418, 418, 432, 436, 445, 446, 453, 460, 461, 477, 485, 489, 494, 498, 501, 504, 506, 514, 522, 528, 534, 541, 546, 547, 562, 569, 584, 586, 588, 592, 628, 630, 631, 635, 652, 667, 668, 718], "ζ = 1/4*": [45, 60, 95, 114, 121, 126, 136, 139, 153, 177, 191, 199, 212, 225, 230, 233, 245, 250, 254, 257, 263, 269, 276, 286, 291, 293, 296, 297, 313, 318, 326, 326, 335, 341, 352, 355, 363, 370, 377, 383, 386, 387, 392, 393, 402, 406, 415, 417, 430, 444, 446, 446, 451, 455, 464, 468, 481, 486, 495, 497, 502, 507, 507, 518, 526, 528, 529, 536, 548, 552, 558, 570, 576, 581, 598, 602, 624, 624, 638, 639, 658, 664, 670, 715], "ζ = 1/2": [84, 95, 102, 115, 128, 130, 154, 154, 155, 156, 184, 189, 216, 227, 229, 232, 248, 249, 249, 254, 277, 277, 280, 290, 296, 297, 311, 312, 314, 319, 329, 329, 331, 337, 341, 350, 364, 368, 371, 376, 383, 388, 390, 394, 404, 410, 414, 421, 426, 444, 444, 445, 445, 451, 461, 470, 480, 486, 496, 497, 502, 507, 510, 515, 524, 525, 537, 545, 547, 549, 552, 566, 572, 583, 606, 611, 614, 616, 643, 648, 660, 664, 674, 710]}, "(ζ, ζ, 0)": {"ζ = 0": [0, 0, 0, 115, 118, 119, 130, 130, 147, 195, 195, 199, 221, 224, 235, 235, 243, 248, 254, 256, 266, 266, 269, 272, 273, 287, 287, 298, 312, 312, 330, 333, 336, 338, 345, 360, 366, 376, 378, 378, 379, 388, 395, 402, 402, 413, 418, 418, 432, 436, 445, 446, 453, 460, 461, 477, 485, 489, 494, 498, 501, 504, 506, 514, 522, 528, 534, 541, 546, 547, 562, 569, 584, 586, 588, 592, 628, 630, 631, 635, 652, 667, 668, 718], "ζ = 1/4*": [79, 81, 118, 122, 130, 132, 135, 138, 161, 176, 193, 203, 208, 213, 235, 238, 243, 249, 255, 262, 266, 272, 278, 289, 296, 298, 299, 304, 307, 321, 323, 324, 331, 336, 356, 364, 366, 366, 374, 375, 384, 385, 387, 390, 401, 408, 409, 412, 431, 438, 440, 447, 454, 460, 464, 468, 482, 495, 496, 498, 502, 507, 508, 521, 523, 531, 535, 535, 550, 558, 562, 565, 576, 577, 603, 605, 622, 630, 633, 636, 658, 668, 670, 706], "ζ = 1/2": [109, 118, 118, 119, 136, 136, 136, 162, 189, 192, 204, 204, 221, 231, 241, 241, 244, 244, 261, 264, 270, 270, 278, 282, 297, 297, 302, 303, 304, 307, 321, 321, 335, 351, 354, 357, 357, 369, 374, 374, 378, 378, 386, 394, 394, 397, 411, 412, 420, 420, 430, 435, 453, 470, 470, 471, 489, 495, 495, 501, 510, 515, 528, 528, 528, 535, 546, 546, 550, 561, 561, 568, 582, 582, 593, 610, 623, 630, 630, 630, 654, 670, 670, 694]}, "(0, 0, ζ)": {"ζ = 0": [0, 0, 0, 115, 118, 119, 130, 130, 147, 195, 195, 199, 221, 224, 235, 235, 244, 248, 254, 254, 266, 266, 269, 272, 278, 287, 287, 298, 312, 312, 330, 333, 336, 338, 345, 345, 366, 376, 378, 378, 379, 388, 388, 402, 404, 418, 418, 429, 436, 436, 441, 453, 453, 460, 461, 477, 489, 490, 494, 494, 501, 501, 504, 506, 514, 534, 541, 546, 546, 562, 562, 569, 581, 586, 586, 592, 630, 630, 631, 635, 667, 667, 668, 690], "ζ = 1/4*": [42, 43, 64, 103, 109, 124, 129, 131, 148, 185, 190, 191, 225, 227, 230, 238, 242, 244, 245, 247, 261, 265, 268, 269, 283, 286, 306, 310, 313, 318, 321, 335, 346, 347, 347, 349, 363, 372, 372, 378, 388, 389, 390, 392, 404, 404, 427, 428, 433, 441, 443, 447, 455, 459, 462, 469, 487, 492, 493, 494, 495, 502, 511, 512, 516, 535, 539, 542, 547, 552, 568, 569, 573, 579, 594, 595, 627, 630, 638, 645, 656, 667, 674, 687], "ζ = 1/2": [79, 79, 82, 82, 116, 116, 128, 128, 156, 156, 185, 185, 227, 227, 231, 231, 243, 243, 245, 245, 263, 263, 264, 264, 290, 290, 315, 315, 315, 315, 331, 331, 351, 351, 360, 360, 362, 362, 374, 374, 384, 384, 392, 392, 401, 401, 423, 423, 443, 443, 448, 448, 452, 452, 461, 461, 488, 488, 495, 495, 498, 498, 515, 515, 528, 528, 538, 538, 545, 545, 570, 570, 574, 574, 595, 595, 629, 629, 646, 646, 661, 661, 680, 680]}}, "density_of_states": {"bin_width_cm-1": 40, "percent_of_modes": [0, 1, 3, 6, 3, 6, 7, 9, 7, 10, 7, 6, 9, 8, 5, 6, 4, 2]}, "mean_frequency_cm-1": 390, "mean_frequency_by_element_cm-1": {"Mg": 336, "Sn": 216, "O": 460}, "debye_temperature_of_the_mean_frequency_K": 748, "widest_gap_cm-1": 0, "zero_point_energy_meV_per_atom": 72.5, "vibrational_free_energy_meV_per_atom": {"50 K": 72, "100 K": 72, "200 K": 66, "298 K": 53, "600 K": -21, "1000 K": -174}, "vibrational_entropy_J_per_K_mol_atoms": {"50 K": 0.5, "100 K": 2.7, "200 K": 9.2, "298 K": 15.6, "600 K": 30.4, "1000 K": 42.5}, "isochoric_heat_capacity_J_per_K_mol_atoms": {"50 K": 1.4, "100 K": 5.4, "200 K": 13.8, "298 K": 18.4, "600 K": 23.0, "1000 K": 24.2}, "isochoric_specific_heat_at_298_K_J_per_g_K": 0.557, "mean_on_site_force_constant_N_per_m": {"Mg": 181, "Sn": 462, "O": 217}, "rms_displacement_along_one_axis_at_298_K_Å": {"Mg": 0.071, "Sn": 0.058, "O": 0.07}, "rms_displacement_along_one_axis_at_0_K_Å": {"Mg": 0.049, "Sn": 0.03, "O": 0.052}, "rms_displacement_by_axis_at_298_K_Å": {"Mg": {"c": 0.071, "perpendicular to c": 0.071}, "Sn": {"c": 0.058, "perpendicular to c": 0.057}, "O": {"c": 0.07, "perpendicular to c": 0.07}}}, "ground_state": {"method": "r²SCAN", "program": "dft", "energy_above_hull_meV_per_atom": 0, "magnetic_order": "none"}, "notes_on_the_results": {"notes": ["The zone's boundary is listed only where a wave doubles the cell. The softest mode there has 61% of its kinetic energy on Sn, 23% on O and 16% on Mg, and moves the atoms mostly perpendicular to c. Sn moves furthest.", "The spectrum has no gap wider than 6 cm⁻¹."]}, "run_times": {"this_property": ["r²SCAN single point, 25 runs (28 atoms, 32 k-points): 18 to 36 s each on 4 vCPUs (AMD EPYC), summing to 13 min.", "r²SCAN single point, 76 runs (56 atoms, 16 k-points): 12 to 32 s each on 16 vCPUs, summing to 22 min.", "r²SCAN DFPT permittivity and Born charges with their ground state (28 atoms, 36 k-points, further k-points of its own for the field's response): 17 s on 16 vCPUs (AMD EPYC).", "phonopy, phonon spectrum and thermal properties from given force constants (28 atoms): 4 s on 4 vCPUs (AMD EPYC).", "phonopy, phonon density of states from given force constants (28 atoms): 3 s on 4 vCPUs (AMD EPYC).", "phonopy, phonon dispersion from given force constants (28 atoms): 2 s on 4 vCPUs (AMD EPYC).", "Together these used 6.8 vCPU-hours."]}}